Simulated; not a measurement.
{"formula": "Sc2ZrFe", "space_group": "Imm2", "property": "magnetic ordering temperature, exchange couplings and magnons", "method": {"name": "r²SCAN linear response, with a classical Monte Carlo", "program": "The DFT code and UppASD 6.0.2"}, "notes": ["The spins are turned slightly, with all the electrons free to relax, and the energy is mapped on E = −Σ J e·e over pairs of unit vectors, so a positive J favours parallel spins.", "The Curie–Weiss temperature is much rougher than an ordering temperature, and can have the wrong sign where couplings compete.", "A coupling's neighbours are the number of such pairs that an atom of its first site has, on average.", "An element's sites are numbered as they come in the structure.", "The remaining notes are on the crystal's structure and ground state.", "r²SCAN puts the magnetic metals Cr, Fe and Co too low in energy beside many of their compounds, so one that has been made can seem unstable, most of all where that element is among its competing phases.", "r²SCAN can give a metal moments that are too large, or that the real one lacks, and can choose the wrong order."], "caution": "Some of these results are doubtful; see the notes after them.", "values": {"neel_temperature_K": 291, "mean_field_temperature_K": 438, "curie_weiss_temperature_K": 242, "model_keeps_the_order": true, "magnon_bandwidth_meV": 230, "fastest_magnon_speed_km_per_s": 49, "mean_spins_by_hirshfeld_partitioning_μB": {"Fe": 1.4}, "chief_couplings": [{"pair": "Fe–Fe", "distance_Å": 3.33, "neighbours": 2, "spins": "parallel", "J_meV": 30.6}, {"pair": "Fe–Fe", "distance_Å": 5.71, "neighbours": 8, "spins": "opposed", "J_meV": -2.4}, {"pair": "Fe–Fe", "distance_Å": 5.94, "neighbours": 4, "spins": "parallel", "J_meV": 0.9}, {"pair": "Fe–Fe", "distance_Å": 6.66, "neighbours": 2, "spins": "parallel", "J_meV": 11.1}, {"pair": "Fe–Fe", "distance_Å": 7.4, "neighbours": 8, "spins": "opposed", "J_meV": -0.45}, {"pair": "Fe–Fe", "distance_Å": 8.28, "neighbours": 4, "spins": "parallel", "J_meV": -0.8}, {"pair": "Fe–Fe", "distance_Å": 9.99, "neighbours": 2, "spins": "parallel", "J_meV": 1.7}]}, "structure": {"cell": {"a": 3.331, "b": 4.915, "c": 9.756}, "sites": [["Sc", "2a", 0, 0, 0], ["Sc", "2b", 0, 0.5, 0.2033], ["Zr", "2a", 0, 0, 0.4053], ["Fe", "2b", 0, 0.5, 0.7099]], "relaxed_in": "r²SCAN", "starting_structure": "a calculated one from the Alexandria database"}, "ground_state": {"method": "r²SCAN", "program": "dft", "energy_above_hull_meV_per_atom": 123, "magnetic_order": "antiferromagnetic"}, "notes_on_the_results": {"notes": ["In this calculation it is a metal. The moments on Sc1 (0.22 μB), Sc2 (0.38 μB) and Zr (0.22 μB) count as induced, and not as spins. Induced moments are by Hirshfeld's partitioning. The spins of Fe are given the atoms' own moments, by Hirshfeld's partitioning, since the DFT code's figure for the moment that turns with each is much smaller, or of the other sign. The magnons depend on that choice, and are rough.", "All of one atom's couplings add up to: Fe +113 meV. In such a sum each counts as positive where it favours this order. The model fades them out between 12 and 24 Å, and each sum is of the faded ones, though the chief couplings are given whole. In the model, parallel spins lie 25 meV per spin above this order, with the structure held.", "In the model this order is stable against every small turn, so no spiral, canting or other order lies lower.", "The magnons are from linear spin-wave theory without anisotropy. The long waves' speed in the slowest direction couldn't be settled. The higher magnons would be broadened by the electrons' spin flips.", "The response is on a k-mesh of 576 points, with a smearing of 0.1 eV.", "A metal's distant couplings converge slowly. In our test on 142 metals of up to 16 atoms, by the force theorem, a k-mesh 1.5 times as fine, with the couplings faded out by 36 Å, changed the mean-field temperature by a median 1%. It changed those stiffnesses and magnon speeds that we would give as values by a median 3%, and one in ten by over 14%, and it reversed the order's stability against small turns in 9 of the metals.", "The remaining notes are on the crystal's structure and ground state.", "Another structure of this formula, one from Alexandria in space group Cmcm, lies 27 meV per atom below the crystal."]}, "run_times": {"this_property": ["r²SCAN single point (8 atoms, 96 k-points, spin-polarised, light settings): 23 s on 4 vCPUs (Intel Xeon).", "r²SCAN single point with exchange couplings (8 atoms, 576 k-points, spin-polarised): 12 min on 16 vCPUs (Intel Xeon).", "UppASD, classical Heisenberg Monte Carlo temperature scan with the model's ground state and spin waves (2 spins and 706 couplings per cell, supercells of some thousands of spins): 5.2 min on 2 vCPUs (AMD EPYC).", "Together these used 3.3 vCPU-hours."]}}